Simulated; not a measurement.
{"formula": "Ag4ZnF7", "space_group": "C2/m", "property": "plasma frequency and Fermi velocity", "method": {"name": "r²SCAN", "program": "The DFT code and BoltzTraP2 26.3.1", "known_error": "In our tests on 28 metals, its plasma frequencies missed the measured ones by 13% in the median and were mostly too high, most of all in the magnets Fe and FeSn, at 1.7 and 2.6 times the measured."}, "notes": ["BoltzTraP2 interpolated the bands from 1016 irreducible k-points. The sums over the Fermi surface are at 300 K, without spin–orbit coupling. The plasma frequency is Drude's, unscreened. All electrons are taken to have one mean free path λ, which isn't calculated. Correlations that make electrons heavier are left out.", "These are the figures of the magnetic order that is given, and can change much with that order.", "The remaining notes are on the crystal's structure and ground state.", "Without a U, r²SCAN can turn an insulating oxide or halide with moments into a metal.", "r²SCAN can give a metal moments that are too large, or that the real one lacks, and can choose the wrong order."], "caution": "The crystal's structure or ground state is in some doubt; see the notes after the results.", "values": {"plasma_frequency_eV": 1.3, "rms_fermi_velocity_1e5_m_per_s": 1.51, "resistivity_times_mean_free_path_1e-16_ohm_m2": 50.8, "lowest_plasma_frequency_eV": 0.23, "highest_plasma_frequency_eV": 1.92, "resistivity_times_mean_free_path_along_best_axis_1e-16_ohm_m2": 27.5, "resistivity_times_mean_free_path_along_worst_axis_1e-16_ohm_m2": 692, "spin_polarisation_of_current_percent": -97}, "structure": {"cell": {"a": 16.028, "b": 3.807, "c": 5.441, "beta": 105.18}, "sites": [["Ag", "4i", 0.3088, 0, 0.8334], ["Ag", "4i", 0.4113, 0, 0.3988], ["Zn", "2a", 0, 0, 0], ["F", "2b", 0, 0.5, 0], ["F", "4i", 0.0701, 0, 0.3663], ["F", "4i", 0.1183, 0, -0.0924], ["F", "4i", 0.2636, 0, 0.3033]], "relaxed_in": "r²SCAN", "starting_structure": "a calculated one from the Alexandria database"}, "ground_state": {"method": "r²SCAN", "program": "dft", "energy_above_hull_meV_per_atom": 47, "magnetic_order": "ferromagnetic", "kind_of_order_is_decided_in_this_method": false}, "notes_on_the_results": {"notes": ["The plasma frequency is 1.92 eV along b, 1.17 at 19° from [101] and 0.23 at 23° from c, with a root mean square of 1.30.", "The resistivity times λ is 27.5 × 10⁻¹⁶ Ω m² along b, 47.2 at 19° from [101] and 692 at 23° from c, with a harmonic mean of 50.8.", "The mean plasma frequency is 0.16 eV for the majority spin and 1.29 eV for the minority spin, which add in squares. In these sums the two spins have 0.02 and 0.36 states per eV and atom, with root-mean-square velocities of 0.79 and 1.54 × 10⁵ m/s. With one relaxation time, the current's spin polarisation is 97%, in favour of the minority spin.", "The remaining notes are on the crystal's structure and ground state.", "The crystal's relaxation moved far from the starting structure.", "The magnetic order is undecided, since the lowest states are too close to rank with confidence.", "The ground state's Fermi level lies about 0.3 eV below a gap of about 1.1 eV, with 1 hole between them for every 12 atoms."]}, "run_times": {"this_property": ["r²SCAN single point with band energies, 7 runs (12 atoms, 800 k-points, spin-polarised): from 40 s to 46 s (both of those: bands at 320 k-points) on 16 vCPUs (AMD EPYC), summing to 5.0 min.", "BoltzTraP2, band interpolation and Boltzmann transport, 3 runs (12 atoms, 9 bands): from 3 s (137 irreducible k-points) to 8 s (1,016 irreducible k-points) on 4 vCPUs (AMD EPYC), summing to 14 s.", "Together these used 80 vCPU-minutes."]}}